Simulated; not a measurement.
{"fragment": "SiH3SiH2SiH2", "formula": "Si3H7", "covered_by": "PF3*, 5 in the cell, or 4.3 a nm²", "face": "CoSi(100)", "about": "Part of a network of reactions for the thermal atomic layer deposition of CoSi on itself. The slab was cut from the crystal at rev-vdW-DF2's lattice (a = 4.419 Å), and is 7.5 Å thick, with its lowest 50% of atoms held and Co and Si outermost. In rev-vdW-DF2 it had the lowest surface energy, by only 1 to 3%, of 29 endings of 6 low-index faces that aren't polar, each in its smallest cell, at chemical potentials midway between those of the film's equilibria with its two neighbouring solids. In rev-vdW-DF2's tests of this slab with Cl, CO and an adatom, a finer k-mesh than the energies' moved an energy of adsorption by up to 0.008 eV (0.5%), a wider cell (where the site was the same) by 0.005 eV (0.3%), and more held layers by 0.01 eV (0.7%), where the percentages are of those energies' mean size. The clean slab has no moment in rev-vdW-DF2, but r²SCAN+rVV10 has a magnetic state that is 20 meV an atom lower, which isn't used.", "method": "Plane-wave PAW DFT in our DFT code. rev-vdW-DF2 made the structures and vibrations, from starts that learned potentials proposed, and r²SCAN+rVV10, optB88-vdW and RPBE are single points on those structures. optB88-vdW is close kin to rev-vdW-DF2, so their agreement shows little. RPBE has no dispersion, so it binds large fragments too weakly, to the slab and to each other. A star marks what is adsorbed. Energies are electronic, with no zero-point energy unless they say so. PET-MAD ran with D3 dispersion. The slab is Co48Si48, with its lowest 48 atoms held, in a cell of 1.17 nm² by 27.5 Å, with a dipole correction. Its k-mesh is 2×2 shifted for structures and 3×3 for energies, which are extrapolated from a Gaussian smearing of 0.2 eV. Each energy had a search for lower electronic states. rev-vdW-DF2's also tested for a magnet, and the other methods have spin only where it found one. In a bond or a structure the slab's atoms are marked (s) and the layer's (l), and z is from the slab's highest atom under the layer alone. Atoms count as bonded within 1.22 times the sum of their covalent radii plus 0.1 Å, and hollows of different stacking aren't told apart. Wavenumbers are with the slab held still, so by the reduced mass the stretch of a bond to one of its atoms is too low, by up to about half where that atom is much the lighter. The layer is held still too, so the stretch of a heavy atom's bond to one of its light atoms can be several times too low. The layer's copies are spectators, and whatever the equation names is added to them. Every structure has that same count, which stay whole on the slab but are arranged anew, and its energy is taken against the layer alone, as its own search arranged it, which needn't be the lowest way. What is added can squeeze the spectators into the rest of a small cell, which can cost more than on a wide face at this coverage. Only a metal atom that is added, bare or in a complex, may bond to spectators, and not if one of its ligands is their like. Any other bond to one counts as another species, and so as another step. Whether such a layer would form, or last at a process's temperature, isn't tested here.", "the_layer_alone_in_rev-vdW-DF2": {"copies_by_their_bonds": {"P to 1 Co": 5}}, "known_errors": ["Against 9 binding energies of H, O and small molecules on Ru, Rh and Ir, derived from measurements, the mean absolute error was 0.33 eV (29% of the mean size) in rev-vdW-DF2, 0.49 (43%) in r²SCAN+rVV10, 0.33 (29%) in optB88-vdW and 0.29 (25%) in RPBE. In rev-vdW-DF2, all of them were too strong. RPBE's error is mostly that of NH₃ and two alkanes, which it binds too weakly or not at all. In rev-vdW-DF2, 7 differences between them of over 0.2 eV (0.61 on average) were 25% off, and 100% had the right sign. So rev-vdW-DF2 missed our pass mark (0.2 eV and 25%, with differences under 50% off and 85% right in sign). Trends between faces are barely tested. No measured case had a halogen, a precursor or a large ligand, or was on Mo or a compound.", "That check is of clean faces. Among spectators only two values were checked, water's binding among O on Ru and CO's barrier to burning among O on Rh (with 0.44 of a layer, against the measured 0.5), and the mean absolute error was 0.18 eV (20% of the mean size) in rev-vdW-DF2, 0.33 (37%) in r²SCAN+rVV10, 0.18 (21%) in optB88-vdW and 0.27 (30%) in RPBE. These are too few for a pass.", "A lower arrangement may exist. A fragment that is no step's reactant has seldom had such a start.", "Of 161 random states and tops on covered faces, a search twice as long from another seed found one lower by over 0.1 eV for 29 (18%), by 1.12 eV at most, and only a higher one for 25. It found one for 1 of the 2 that had none.", "In 14 random cases with no spin in the narrower cells, VASP's r²SCAN+rVV10 gave the saddles' heights over their two ends within 0.008 eV of this program's on average (1.0% of their mean size), and 0.04 eV at worst."], "search": "The learned potential PET-MAD relaxed 68 starts, and then 32 changes to the lowest. One more had DFT's state on the clean face, held while the spectators settled. Some were set aside, as a spectator rose out of contact with the slab (27 starts); a spectator broke up (11 starts); it bonded to a spectator (3 starts); it broke up (2 starts). Another learned potential relaxed the lowest again. DFT relaxed 6 of the proposed structures.", "reaction": "3 SiH4(g) → SiH3SiH2SiH2* + 2.5 H2(g)", "its_energy_eV": {"covered": {"rev-vdW-DF2": -0.79, "r²SCAN+rVV10": -0.88, "optB88-vdW": -0.85, "RPBE": 0.49, "range": "1.37 eV, 182% of their mean size (0.09 eV without RPBE)", "signs": "differ, but only by RPBE's"}, "clean": {"rev-vdW-DF2": -3.41, "r²SCAN+rVV10": -3.95, "optB88-vdW": -2.95, "RPBE": -2.03}}, "rise_from_the_clean_face_eV": {"rev-vdW-DF2": 2.62, "r²SCAN+rVV10": 3.07, "optB88-vdW": 2.09, "RPBE": 2.51, "range": "0.98 eV, 38% of their mean size (0.98 eV without RPBE)", "signs": "agree"}, "in_rev-vdW-DF2": {"bonded": "Si to 1 Co and 1 Si", "bonded_on_the_clean_face": "Si to 2 Co and 2 Si; H to 1 Co (×3); Si to 1 Co and 1 Si (×2)", "bonds_to_the_slab_Å": {"Si1–Co(s)": [2.28], "Si1–Si(s)": [2.86]}, "own_bonds_Å": {"Si1–H2": 1.5, "Si1–H3": 1.53, "Si1–Si4": 2.36, "Si4–H5": 1.5, "Si4–H6": 1.49, "Si4–Si7": 2.35, "Si7–H8": 1.49, "Si7–H9": 1.49, "Si7–H10": 1.49}, "bader_charge_e": 0.16, "bader_charges_e": {"Si1": 1.32, "Si4": 1.31, "Si7": 1.96}, "work_function_eV": {"the_layer_alone": 5.52, "with_it": 5.48}, "wavenumbers_cm-1": "46 56 89 92 110 117 166 251 366 399 427 468 487 512 629 644 699 737 850 900 905 918 921 1928 2131 2140 2145 2153 2163 2175", "to_the_nearest_spectators_Å": ["H2–F(l) 2.50", "H3–F(l) 2.78", "Si4–F(l) 3.13"], "structure_Å": "Si1 0.00 0.00 2.09; H2 0.61 1.34 2.34; H3 -1.48 0.28 2.34; Si4 0.57 -1.20 4.04; H5 1.94 -0.77 4.45; H6 0.55 -2.68 3.91; Si7 -1.00 -0.43 5.61; H8 -0.98 1.07 5.60; H9 -2.37 -0.89 5.24; H10 -0.69 -0.90 6.99; Si(s) -1.81 0.49 -0.07; Co(s) 0.31 -0.54 -0.11; F(l) 2.23 3.17 2.90; F(l) -4.19 -0.33 2.60; F(l) -2.02 -2.41 2.77"}, "doubts": ["Some of these results are doubtful; see the notes after them."], "notes_on_the_results": {"doubts": ["In rev-vdW-DF2 1 of 6 starts of SiH3SiH2SiH2* didn't stay as they were. The lowest of those bonded to a spectator, or changed or pushed off one, 3.88 eV above the given state.", "In rev-vdW-DF2 1 of 3 starts of SiH3SiH2SiH2* on the clean face didn't stay as they were. The lowest of those became SiH3SiHSiH2* + H*, 0.14 eV above the given state, which may be short-lived."]}, "run_times": ["a search for a fragment's layers with the learned potential PET-MAD (132 atoms): 3,594 s on 16 vCPUs (AMD EPYC).", "anneals by molecular dynamics, and relaxations with a learned potential, and not DFT (116 atoms): 90 s on one shared H100.", "relaxations with a learned potential, and not DFT, 2 runs (116 to 126 atoms): 2 s each on one shared H100.", "rev-vdW-DF2 relaxation of a slab in our DFT code, 10 runs (116 to 126 atoms): 91 to 1,405 s each on 16 vCPUs (AMD EPYC, Intel Xeon).", "rev-vdW-DF2 single point on a slab in our DFT code, with a search for lower electronic states, 4 runs (116 to 126 atoms): 48 to 1,002 s each on 16 vCPUs (AMD EPYC, Intel Xeon).", "a search for a fragment's poses with the learned potential PET-MAD (106 atoms): 1,132 s on 16 vCPUs (AMD EPYC).", "a search for a fragment's poses among spectators with the learned potential PET-MAD (126 atoms): 682 s on 16 vCPUs (AMD EPYC).", "a search for spectators' places around a held fragment with the learned potential PET-MAD (126 atoms): 328 s on 16 vCPUs (AMD EPYC).", "r²SCAN+rVV10 single point on a slab in our DFT code, with a search for lower electronic states, 2 runs (116 to 126 atoms): 365 to 554 s each on 16 vCPUs (Intel Xeon).", "optB88-vdW single point on a slab in our DFT code, with a search for lower electronic states, 2 runs (116 to 126 atoms): 64 to 100 s each on 16 vCPUs (AMD EPYC, Intel Xeon).", "RPBE single point on a slab in our DFT code, with a search for lower electronic states, 2 runs (116 to 126 atoms): 61 to 67 s each on 16 vCPUs (AMD EPYC).", "rev-vdW-DF2 force constants of an adsorbate by finite differences in our DFT code, 2 runs (126 atoms): 434 to 1,350 s each on 16 vCPUs (AMD EPYC, Intel Xeon)."]}